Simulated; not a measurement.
{"series": "infrared bands: dissociative adsorption, as the site's atoms change (reaction: SiH₄(g) → SiH₃* + H*; crystal: Si; face: (001)-2×1; cover of the other sites: H; site: the two atoms of one dimer)", "what_changes": "the site's atoms", "about": "These values are gathered from the members' own records, and the series may have further members that aren't given here. A pair of members is compared in the methods that have both. The methods disagree on it if two put it in opposite orders, each by more than any stated margin, and it's otherwise too close to tell if one is within that margin. Signs are counted likewise. A percentage is null where the mean size is within the margin. Agreement between methods doesn't show that they're right.", "quantities": [{"quantity": "the harmonic wavenumber of the mean M–H stretch of MH₃, after the step, in cm⁻¹", "methods_and_checks": ["Plane-wave PAW DFT on slabs in VASP 6.6.1, with each method's force constants at its own minimum, for the atoms around the named group alone. In the quantity's name, M stands for an added group's central atom, A for one of the face's own atoms other than C, N, O or a chalcogen, and Hal for a halogen. A mean is over r²SCAN+rVV10's modes of that motion, by our code's assignment, whatever their phase or intensity, so neither it nor a highest mode need be where a member's band peaks. The other methods' modes are matched to those. Anharmonicity, which these values lack, lowers a stretch of H by about 4%, or more if it's hydrogen-bonded. Against 31 measured bands of groups on semiconductors, r²SCAN+rVV10's wavenumbers (with anharmonicity for stretches of H, and otherwise harmonic) are a median 0.6% off, or 12 cm⁻¹, with 12 too high. 30 are within 6%, and the worst is 7% off. Of 23 differences of 20 cm⁻¹ or more between like bands, 23 have the right sign, and their median error is 30%. That passed our marks, which were a median of 2.5%, nine in ten within 6%, four signs in five, and differences to 50%."], "members": [{"member": "at the two atoms of one dimer (bare Ge and bare Ge)", "note": "Here it's the mean Si–H stretch of SiH₃ on Ge.", "r²SCAN+rVV10": 2213.0, "rev-vdW-DF2": 2143.0, "PBEsol": 2145.0}, {"member": "at the two atoms of one dimer (bare Si and bare Ge)", "note": "Here it's the mean Si–H stretch of SiH₃ on Ge.", "r²SCAN+rVV10": 2210.0, "rev-vdW-DF2": 2141.0, "PBEsol": 2145.0}], "agreement": {"margin": 10.0, "all methods": {"on_each_member's_sign": {"agree": 2, "disagree": 0}, "on_each_pair's_order": {"agree": 0, "disagree": 0, "too_close_to_tell": 1}}, "rev-vdW-DF2 against r²SCAN+rVV10": {"on_each_member's_sign": {"agree": 2, "disagree": 0}, "on_each_pair's_order": {"agree": 0, "disagree": 0, "too_close_to_tell": 1}, "mean_difference": -69.5, "mean_absolute_difference_as_percent_of_the_mean_size": 3.1, "mean_absolute_difference_in_changes_between_members_as_percent_of_their_mean_size": null}, "PBEsol against r²SCAN+rVV10": {"on_each_member's_sign": {"agree": 2, "disagree": 0}, "on_each_pair's_order": {"agree": 0, "disagree": 0, "too_close_to_tell": 1}, "mean_difference": -66.5, "mean_absolute_difference_as_percent_of_the_mean_size": 3.0, "mean_absolute_difference_in_changes_between_members_as_percent_of_their_mean_size": null}}}, {"quantity": "the harmonic wavenumber of the mean A–H stretch of AH, after the step, in cm⁻¹", "methods_and_checks": ["Plane-wave PAW DFT on slabs in VASP 6.6.1, with each method's force constants at its own minimum, for the atoms around the named group alone. In the quantity's name, M stands for an added group's central atom, A for one of the face's own atoms other than C, N, O or a chalcogen, and Hal for a halogen. A mean is over r²SCAN+rVV10's modes of that motion, by our code's assignment, whatever their phase or intensity, so neither it nor a highest mode need be where a member's band peaks. The other methods' modes are matched to those. Anharmonicity, which these values lack, lowers a stretch of H by about 4%, or more if it's hydrogen-bonded. Against 31 measured bands of groups on semiconductors, r²SCAN+rVV10's wavenumbers (with anharmonicity for stretches of H, and otherwise harmonic) are a median 0.6% off, or 12 cm⁻¹, with 12 too high. 30 are within 6%, and the worst is 7% off. Of 23 differences of 20 cm⁻¹ or more between like bands, 23 have the right sign, and their median error is 30%. That passed our marks, which were a median of 2.5%, nine in ten within 6%, four signs in five, and differences to 50%."], "members": [{"member": "at the two atoms of one dimer (bare Ge and bare Ge)", "note": "Here it's the mean Ge–H stretch of GeH on Ge and two Si.", "r²SCAN+rVV10": 2059.0, "rev-vdW-DF2": 1974.0, "PBEsol": 2007.0}, {"member": "at the two atoms of one dimer (bare Si and bare Ge)", "note": "Here it's the mean Si–H stretch of SiH on Ge and two Si.", "r²SCAN+rVV10": 2154.0, "rev-vdW-DF2": 2075.0, "PBEsol": 2094.0}], "agreement": {"margin": 10.0, "all methods": {"on_each_member's_sign": {"agree": 2, "disagree": 0}, "on_each_pair's_order": {"agree": 1, "disagree": 0}}, "rev-vdW-DF2 against r²SCAN+rVV10": {"on_each_member's_sign": {"agree": 2, "disagree": 0}, "on_each_pair's_order": {"agree": 1, "disagree": 0}, "mean_difference": -82.0, "mean_absolute_difference_as_percent_of_the_mean_size": 3.9, "mean_absolute_difference_in_changes_between_members_as_percent_of_their_mean_size": 6.3}, "PBEsol against r²SCAN+rVV10": {"on_each_member's_sign": {"agree": 2, "disagree": 0}, "on_each_pair's_order": {"agree": 1, "disagree": 0}, "mean_difference": -56.0, "mean_absolute_difference_as_percent_of_the_mean_size": 2.7, "mean_absolute_difference_in_changes_between_members_as_percent_of_their_mean_size": 8.4}}}, {"quantity": "the harmonic wavenumber of the mean umbrella of MH₃, after the step, in cm⁻¹", "methods_and_checks": ["Plane-wave PAW DFT on slabs in VASP 6.6.1, with each method's force constants at its own minimum, for the atoms around the named group alone. In the quantity's name, M stands for an added group's central atom, A for one of the face's own atoms other than C, N, O or a chalcogen, and Hal for a halogen. A mean is over r²SCAN+rVV10's modes of that motion, by our code's assignment, whatever their phase or intensity, so neither it nor a highest mode need be where a member's band peaks. The other methods' modes are matched to those. Anharmonicity, which these values lack, lowers a stretch of H by about 4%, or more if it's hydrogen-bonded. Against 31 measured bands of groups on semiconductors, r²SCAN+rVV10's wavenumbers (with anharmonicity for stretches of H, and otherwise harmonic) are a median 0.6% off, or 12 cm⁻¹, with 12 too high. 30 are within 6%, and the worst is 7% off. Of 23 differences of 20 cm⁻¹ or more between like bands, 23 have the right sign, and their median error is 30%. That passed our marks, which were a median of 2.5%, nine in ten within 6%, four signs in five, and differences to 50%."], "members": [{"member": "at the two atoms of one dimer (bare Ge and bare Ge)", "note": "Here it's the mean umbrella of SiH₃ on Ge.", "r²SCAN+rVV10": 853.0, "rev-vdW-DF2": 824.0, "PBEsol": 801.0}, {"member": "at the two atoms of one dimer (bare Si and bare Ge)", "note": "Here it's the mean umbrella of SiH₃ on Ge.", "r²SCAN+rVV10": 855.0, "rev-vdW-DF2": 826.0, "PBEsol": 801.0}], "agreement": {"margin": 10.0, "all methods": {"on_each_member's_sign": {"agree": 2, "disagree": 0}, "on_each_pair's_order": {"agree": 0, "disagree": 0, "too_close_to_tell": 1}}, "rev-vdW-DF2 against r²SCAN+rVV10": {"on_each_member's_sign": {"agree": 2, "disagree": 0}, "on_each_pair's_order": {"agree": 0, "disagree": 0, "too_close_to_tell": 1}, "mean_difference": -29.0, "mean_absolute_difference_as_percent_of_the_mean_size": 3.4, "mean_absolute_difference_in_changes_between_members_as_percent_of_their_mean_size": null}, "PBEsol against r²SCAN+rVV10": {"on_each_member's_sign": {"agree": 2, "disagree": 0}, "on_each_pair's_order": {"agree": 0, "disagree": 0, "too_close_to_tell": 1}, "mean_difference": -53.0, "mean_absolute_difference_as_percent_of_the_mean_size": 6.2, "mean_absolute_difference_in_changes_between_members_as_percent_of_their_mean_size": null}}}, {"quantity": "the harmonic wavenumber of the highest heavy-atom stretch of MH₃, after the step, in cm⁻¹", "methods_and_checks": ["Plane-wave PAW DFT on slabs in VASP 6.6.1, with each method's force constants at its own minimum, for the atoms around the named group alone. In the quantity's name, M stands for an added group's central atom, A for one of the face's own atoms other than C, N, O or a chalcogen, and Hal for a halogen. A mean is over r²SCAN+rVV10's modes of that motion, by our code's assignment, whatever their phase or intensity, so neither it nor a highest mode need be where a member's band peaks. The other methods' modes are matched to those. Anharmonicity, which these values lack, lowers a stretch of H by about 4%, or more if it's hydrogen-bonded. Against 31 measured bands of groups on semiconductors, r²SCAN+rVV10's wavenumbers (with anharmonicity for stretches of H, and otherwise harmonic) are a median 0.6% off, or 12 cm⁻¹, with 12 too high. 30 are within 6%, and the worst is 7% off. Of 23 differences of 20 cm⁻¹ or more between like bands, 23 have the right sign, and their median error is 30%. That passed our marks, which were a median of 2.5%, nine in ten within 6%, four signs in five, and differences to 50%."], "members": [{"member": "at the two atoms of one dimer (bare Ge and bare Ge)", "note": "Here it's the highest heavy-atom stretch of SiH₃ on Ge.", "r²SCAN+rVV10": 353.0, "rev-vdW-DF2": 337.0, "PBEsol": 342.0}, {"member": "at the two atoms of one dimer (bare Si and bare Ge)", "note": "Here it's the highest heavy-atom stretch of SiH₃ on Ge.", "r²SCAN+rVV10": 354.0, "rev-vdW-DF2": 341.0, "PBEsol": 346.0}], "agreement": {"margin": 10.0, "all methods": {"on_each_member's_sign": {"agree": 2, "disagree": 0}, "on_each_pair's_order": {"agree": 0, "disagree": 0, "too_close_to_tell": 1}}, "rev-vdW-DF2 against r²SCAN+rVV10": {"on_each_member's_sign": {"agree": 2, "disagree": 0}, "on_each_pair's_order": {"agree": 0, "disagree": 0, "too_close_to_tell": 1}, "mean_difference": -14.5, "mean_absolute_difference_as_percent_of_the_mean_size": 4.1, "mean_absolute_difference_in_changes_between_members_as_percent_of_their_mean_size": null}, "PBEsol against r²SCAN+rVV10": {"on_each_member's_sign": {"agree": 2, "disagree": 0}, "on_each_pair's_order": {"agree": 0, "disagree": 0, "too_close_to_tell": 1}, "mean_difference": -9.5, "mean_absolute_difference_as_percent_of_the_mean_size": 2.7, "mean_absolute_difference_in_changes_between_members_as_percent_of_their_mean_size": null}}}]}